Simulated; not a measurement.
{"property": "how strain changes a hop's barrier", "host": "C54 TiSi2", "formula": "TiSi2", "defect": "Zn on a site of Ti paired with a vacancy of Ti", "symbol": "Zn_Ti–v_Ti", "method": "Plane-wave PAW DFT, in a supercell of 96 sites with 4×4×4 k-points, Methfessel–Paxton smearing of 0.2 eV and the defect's own symmetry, at 0 K and without vibrations, dispersion or spin–orbit coupling. The starts are the lowest form and the highest saddle of the lowest path for long-range travel that a search with elastic bands had found in r²SCAN, without strain and with an older build. That path keeps the vacancy within 4.9 Å of the guest. PBEsol relaxed the atoms to 0.005 eV/Å without strain, and to 0.01 at each strain of the series. The saddle, to twice those forces, came from a minimum-mode search on 2×2×2 k-points that tested its curvature and order once but not its ends, and was mostly followed by relaxations across that mode and our own Newton steps along it. r²SCAN and RPBE each moved the atoms again, without strain. Each method has its own lattice and elastic constants, and its cutoff's middle is 390 eV in PBEsol, 450 eV in r²SCAN and 390 eV in RPBE. Each relaxed cell was searched for lower electronic states of that symmetry. A strained one starts from the unstrained structure and magnetic order, so another form may come lower under strain. Dipoles come from the stress less the perfect supercell's, averaged over the defect's own symmetry.", "known_error": "This kind missed its check against measurements. The main methods missed five measured migration volumes, all small and four of them in metals, by 93% of their mean size on average, and one in its sign. PBEsol came within 15% on average of ten activation volumes of diffusion in Cu, Ag, Au and Al, but those are mostly the vacancy's formation. Five interstitials' anisotropies at rest in bcc metals came within 4% on average, though four were measured only as one range. No compound or saddle's anisotropy was checked. The k-mesh suits the barrier and the migration volume, in which its error mostly cancels, but is coarse for each state's own relaxation volume and dipole. ", "definitions": "Strain and stress are positive in tension. The conventional cell's a lies along x and its b in the plane of x and y, and tensors are listed as xx, yy, zz, yz, xz and xy. The elastic dipole is minus the formation energy's slope in the strain, with the atoms' chemical potentials fixed. The relaxation volume is that energy's slope in the pressure, where 1 Å³ is 6.24 meV/GPa. It's the crystal's change of volume at a fixed number of sites. An atom's listed neighbours are only its nearest, and may leave out bonds that are over about a tenth longer. So these volumes and the series leave out the new site that a vacancy's atom may take elsewhere, which its formation volume and enthalpy would include. The barrier is the saddle's energy over the lowest form's, which needn't lie beside it, and leaves out the defect's formation. The migration dipole is the saddle's less the mean over the lowest form's orientations, and a positive migration volume means that pressure raises the barrier. Under biaxial strain the crystal is a film on the named plane with a free face, and under uniaxial stress a bar along the named direction with free sides, both by linear elasticity.", "notes": ["In this host the slopes under biaxial strain or uniaxial stress may depend on the k-mesh. In three of eight repeats on a finer k-mesh in non-cubic metals, a single defect's slope under biaxial strain or uniaxial stress moved by 12 to 17%, while its volume held.", "The series changes the barrier by more than the margin at which the search met another form. No such rival was strained, so at the larger strains this needn't be the barrier to travel.", "Without strain, one such path runs only along one line, or any equivalent one, and the search found none as low that spreads further."], "host_crystal": {"space_group": "Fddd", "a_b_c_Å": {"PBEsol": [4.761, 8.179, 8.499], "r²SCAN": [4.779, 8.228, 8.52], "RPBE": [4.836, 8.321, 8.611]}, "volume_per_atom_Å3": {"PBEsol": 13.79, "r²SCAN": 13.96, "RPBE": 14.44}, "bulk_modulus_GPa": {"PBEsol": 151, "r²SCAN": 147, "RPBE": 133}, "elastic_constants_in_PBEsol_GPa": {"C11": 336, "C12": 31, "C13": 87, "C22": 338, "C23": 27, "C33": 428, "C44": 76, "C55": 111, "C66": 124}}, "lowest_form": {"structure_in_PBEsol": {"point_group_within_0.04_Å": "1", "in_words": "One Zn has 4 Si at 2.56 to 2.61 Å and 5 Si at 2.80 to 2.86 Å, and lies on a site of Ti, which in the perfect crystal has 10 neighbours at a mean 2.66 Å. A site of Ti, which in the perfect crystal has 10 neighbours at a mean 2.66 Å, is empty, with 4 Si at 2.40 to 2.48 Å and 6 Si at 2.70 to 2.85 Å from its middle.", "nearest_atoms_Å": ["Zn 0.59 1.04 1.06", "Si -1.69 -1.68 -3.09", "Si 0.51 -0.40 -3.10", "Si -1.80 -0.49 0.97", "Si 0.51 -1.82 1.02", "Si 1.79 1.74 3.22", "Si 1.83 0.27 -1.08", "Si -0.62 1.81 -1.12", "Si -0.62 0.24 3.22", "Si 1.76 -2.36 -1.08", "Si -2.96 0.31 -1.09", "Si -2.97 -2.40 -1.05", "Si -0.60 -3.79 -1.08", "Si -1.86 2.39 1.09", "Si 3.06 2.42 1.04", "Si 3.06 -0.40 1.10", "Si 0.60 3.89 1.07"]}, "Bader_charges_and_volumes_in_PBEsol": "Zn +0.14 e and 13.3 Å³; the perfect host's Si -0.54 e and 15.6 Å³; the perfect host's Ti +1.08 e and 10.2 Å³", "elastic_dipole_eV": {"PBEsol": [-7.0, -0.1, 1.7, 1.3, -0.9, 0.5], "r²SCAN": [-7.3, 1.3, 1.6, 1.3, -0.9, 0.5], "RPBE": [-5.9, 1.0, 2.0, 1.0, -0.9, 0.4]}, "relaxation_volume_Å3": {"PBEsol": -2.2, "r²SCAN": -1.8, "RPBE": -1.4}}, "saddle": {"structure_in_PBEsol": {"point_group_within_0.04_Å": "1", "in_words": "One Zn has 3 Si at 2.34 to 2.39 Å and 1 Si at 2.58 Å, and lies 0.56 Å from a site of Ti, which in the perfect crystal has 10 neighbours at a mean 2.66 Å. One Ti lies between the sites, with 2 Si at 2.37 to 2.38 Å and 3 Si at 2.58 to 2.63 Å. A site of Ti, which in the perfect crystal has 10 neighbours at a mean 2.66 Å, is empty, with 3 Si at 2.30 to 2.49 Å, 6 Si at 2.73 to 2.88 Å and 1 Si at 3.28 Å from its middle. A site of Ti, which in the perfect crystal has 10 neighbours at a mean 2.66 Å, is empty, with 3 Si at 2.40 to 2.53 Å, 5 Si at 2.71 to 2.77 Å and 2 Si at 3.15 to 3.22 Å from its middle. The host's other largest moves are Si by 0.75 Å and Si by 0.53 Å.", "nearest_atoms_Å": ["Zn 2.25 -1.06 2.66", "Ti -0.39 0.59 -0.75", "Si -0.52 0.68 2.09", "Si 1.27 -0.35 0.66", "Si 3.30 0.07 4.49", "Si 0.78 -1.58 4.47", "Si -0.39 2.42 -2.27", "Si -1.46 -0.14 -4.04", "Si 0.74 -1.45 -4.06", "Si -2.68 1.91 2.16", "Si -2.71 0.59 -1.98", "Si -1.54 -1.58 0.06", "Si 4.53 -2.22 2.29", "Si 0.89 2.68 0.16", "Si 2.06 0.47 -2.06", "Si -3.90 2.62 0.09", "Si 2.04 -2.13 -2.02", "Si -0.33 -3.51 -2.04", "Si -3.92 -0.09 0.13", "Si -2.74 -2.16 -2.06"]}, "Bader_charges_and_volumes_in_PBEsol": "Zn -0.06 e and 13.0 Å³; Ti +1.08 e and 12.0 Å³", "elastic_dipole_eV": {"PBEsol": [-1.5, 10.8, 13.3, -2.5, 4.9, -0.8], "r²SCAN": [-1.8, 13.6, 15.1, 0.0, 6.3, -0.4], "RPBE": [-0.7, 11.9, 13.8, -1.1, 5.2, -0.4]}, "relaxation_volume_Å3": {"PBEsol": 7.6, "r²SCAN": 9.5, "RPBE": 9.6}}, "hop": {"largest_moves_between_its_ends": "Ti by (-1.2, 2.1, 2.2) Å", "barrier_eV": {"PBEsol": 3.85, "r²SCAN": 3.77, "RPBE": 3.55}, "migration_dipole_eV": {"PBEsol": [5.6, 11.0, 11.6, -2.5, 4.9, -0.8], "r²SCAN": [5.5, 12.3, 13.5, 0.0, 6.3, -0.4], "RPBE": [5.1, 10.9, 11.8, -1.1, 5.2, -0.4]}, "migration_volume_Å3": {"PBEsol": 9.8, "r²SCAN": 11.2, "RPBE": 11.0}, "slopes_of_the_barrier": {"meV_per_%_of_biaxial_strain": {"(0 0 1)": {"PBEsol": -134, "r²SCAN": -144, "RPBE": -128}}, "meV_per_%_of_strain_under_uniaxial_stress": {"[1 0 0]": {"PBEsol": -24, "r²SCAN": -22, "RPBE": -20}}}, "classical_rates_with_an_assumed_prefactor_of_1e13_per_s": {"at_400_°C": {"log10_of_hops_per_s": {"PBEsol": -15.8, "r²SCAN": -15.3, "RPBE": -13.6}, "factor_at_1_GPa_of_pressure": {"PBEsol": 0.35, "r²SCAN": 0.3, "RPBE": 0.31}, "range_of_the_methods_in_decades": 2.2}}}, "agreement_of_the_methods": "Each of the defect's volumes and slopes has 3 methods. Of the 5 that aren't close to zero, they agree on every sign, and their range is a median 16% of the largest size.", "series_in_PBEsol": {"hydrostatic_pressure": {"volume_change_%": [-1.5, 0.0, 1.5], "pressure_GPa": [2.35, 0.0, -2.19], "lowest_form": {"mean_distance_from_Zn_to_its_9_nearest_Si_Å": [2.707, 2.725, 2.743], "mean_distance_from_an_empty_site_of_Ti_to_its_neighbours_Å": [2.605, 2.623, 2.642]}, "saddle": {"mean_distance_from_Zn_to_its_4_nearest_Si_Å": [2.417, 2.424, 2.432], "mean_distance_from_an_empty_site_of_Ti_to_its_neighbours_less_any_that_has_left_its_site_Å": [2.718, 2.734, 2.751]}, "barrier_eV": [3.989, 3.849, 3.711]}, "biaxial_strain_on_(0 0 1)": {"strain_%": [-2.0, -1.0, 0.0, 1.0, 2.0], "stress_GPa": [-7.89, -3.73, 0.0, 3.33, 6.28], "volume_change_per_unit_strain": 1.73, "lowest_form": {"mean_distance_from_Zn_to_its_9_nearest_Si_Å": [2.68, 2.702, 2.725, 2.749, 2.774], "mean_distance_from_an_empty_site_of_Ti_to_its_neighbours_Å": [2.579, 2.601, 2.623, 2.646, 2.669]}, "saddle": {"mean_distance_from_Zn_to_its_4_nearest_Si_Å": [2.404, 2.414, 2.424, 2.439, 2.458], "mean_distance_from_an_empty_site_of_Ti_to_its_neighbours_less_any_that_has_left_its_site_Å": [2.694, 2.714, 2.734, 2.755, 2.776]}, "barrier_eV": [4.094, 3.978, 3.849, 3.709, 3.561]}, "uniaxial_stress_along_[1 0 0]": {"strain_%": [-1.0, 0.0, 1.0], "stress_GPa": [-3.27, 0.0, 3.06], "volume_change_per_unit_strain": 0.73, "lowest_form": {"mean_distance_from_Zn_to_its_9_nearest_Si_Å": [2.711, 2.725, 2.739], "mean_distance_from_an_empty_site_of_Ti_to_its_neighbours_Å": [2.614, 2.623, 2.632]}, "saddle": {"mean_distance_from_Zn_to_its_4_nearest_Si_Å": [2.414, 2.424, 2.436], "mean_distance_from_an_empty_site_of_Ti_to_its_neighbours_less_any_that_has_left_its_site_Å": [2.724, 2.734, 2.744]}, "barrier_eV": [3.87, 3.849, 3.82]}}, "run_times": ["PBEsol relaxation and search for lower states of the perfect supercell, in the DFT code (96 atoms): 91 s on 32 vCPUs (AMD EPYC).", "PBEsol relaxation and search for lower states, in the DFT code (95 atoms): 270 s on 32 vCPUs (Intel Xeon).", "PBEsol relaxations and searches for lower states under strain of the perfect supercell, in the DFT code, 3 runs (96 atoms): 197 to 378 s each on 32 vCPUs (AMD EPYC).", "PBEsol relaxations and searches for lower states under strain, in the DFT code, 3 runs (95 atoms): 532 to 724 s each on 32 vCPUs (AMD EPYC, Intel Xeon).", "PBEsol saddle search, in the DFT code (95 atoms): 361 s on 32 vCPUs (Intel Xeon).", "PBEsol saddle search and search for lower states, in the DFT code (95 atoms): 210 s on 32 vCPUs (AMD EPYC).", "PBEsol saddle searches and searches for lower states under strain, in the DFT code, 3 runs (95 atoms): 363 to 1,135 s each on 32 vCPUs (AMD EPYC, Intel Xeon).", "r²SCAN relaxation and search for lower states of the perfect supercell, in the DFT code (96 atoms): 160 s on 32 vCPUs (AMD EPYC).", "r²SCAN relaxation and search for lower states, in the DFT code (95 atoms): 1,073 s on 32 vCPUs (Intel Xeon).", "r²SCAN saddle search and search for lower states, in the DFT code (95 atoms): 676 s on 32 vCPUs (Intel Xeon).", "RPBE relaxation and search for lower states of the perfect supercell, in the DFT code (96 atoms): 89 s on 32 vCPUs (AMD EPYC).", "RPBE relaxation and search for lower states, in the DFT code (95 atoms): 260 s on 32 vCPUs (AMD EPYC).", "RPBE saddle search and search for lower states, in the DFT code (95 atoms): 263 s on 32 vCPUs (AMD EPYC)."]}